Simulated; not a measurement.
{"formula": "TiNi3", "space_group": "P6_3/mmc", "property": "the elastic constants, and the bulk, shear and Young's moduli", "method": {"name": "small strains, starting from the crystal as relaxed in PBE+D3", "program": "our DFT code", "run_in": "PBE+D3", "as_run": ["Our DFT code strained the relaxed crystal, in PBE+D3."], "in_general": "The cell is strained slightly along each independent direction, its atoms are relaxed, and the elastic constants are read from the stresses, in the ground state's own method and magnetic order. The moduli are Hill's means for a dense polycrystal at 0 K. They say how a perfect crystal gives at first, and nothing of when it yields or breaks. Our DFT code, VASP or ABINIT gives the forces and stresses, and our own scripts fit the constants to them. Outside our DFT code they also relax the atoms, and they correct VASP's stress for its cutoff."}, "notes": ["Our DFT code strained the relaxed crystal, in PBE+D3."], "structure": {"cell": {"a": 5.042, "c": 8.228}, "sites": [["Ti", "2a", 0, 0, 0], ["Ti", "2c", "1/3", "2/3", 0.25], ["Ni", "6g", 0.5, 0, 0], ["Ni", "6h", 0.8284, 0.6568, 0.25]], "relaxed_in": "PBE+D3", "starting_structure": "a measured one from the Crystallography Open Database"}, "values": {"bulk_modulus_in_GPa": 212, "shear_modulus_in_GPa": 111, "Young's_modulus_in_GPa": 283}, "notes_on_the_results": {"notes": ["Elastic constants in GPa (atoms relaxed under strains of about 2%, x along a and y in the plane of a and b): C₁₁ = 373, C₁₂ = 144, C₁₃ = 118, C₃₃ = 403, C₄₄ = 94.7.", "A polycrystal, by Hill's mean: bulk modulus 212 GPa, shear modulus 111 GPa, Young's modulus 283 GPa, Poisson's ratio 0.28."]}, "run_times": {"this_calculation": ["Our DFT code, PBE+D3 relaxation in a fixed cell for the elastic constants, 4 runs (16 atoms, 1,764 k-points): from 34 s (3 steps) to 3.9 min (5 steps) on 16 vCPUs, summing to 8.1 min."]}}